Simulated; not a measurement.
{"formula": "Rb2TaBr4F2", "space_group": "C2/m", "property": "orbital make-up of the electronic states", "method": {"name": "r²SCAN+rVV10, with Löwdin's projections of the states", "program": "our DFT code", "known_error": "In our tests on 61 crystals, our DFT code and VASP agreed within 0.05 eV on a centre and 1 point on a share nine times in ten, but another choice of orbitals often changes a share by 10 to 60% of itself, and typically moves a centre by 0.1 eV, or by 0.3 for an early metal's d and 0.7 for a metal's p."}, "notes": ["Our DFT code projects the states on free atoms' orbitals, made orthogonal by Löwdin's method, and our own script averages over energy, so counts and shares are approximate.", "A shell's centre is the mean energy of the middle 80% of its filled states, over all its element's atoms, and its marks are the means around their 10% and 90% points. Its count includes its share of the bonds, so a formally empty shell has one too.", "What a shell has below the lowest energy that is counted, as in the 2s bands of N, O and F, is left out, so its count can be short.", "Energies are from the valence-band top, and states are counted down to −12 eV, or −17 for Rb 4p. A shell may have gaps between its marks, so its centre is a mean and needn't be a level. Weight in a distant band can pull a mark far out, and the centre too.", "The shares of the highest filled and the lowest empty state are means over any states that are degenerate with them. Those within 0.3 eV can differ, since a flatter band nearby can outweigh that state.", "The rest of the states lies in shells that aren't named, such as most elements' outer s, or in no orbital, as between the atoms. Most metals' empty p shells aren't projected on, so their neighbours' counts and shares take in part of that weight.", "These states are calculated without spin–orbit coupling, which would split Br 4p, Rb 4p and Ta 5d.", "The remaining notes are on the crystal's structure and ground state.", "Without a U, the gap in r²SCAN+rVV10 of a compound with moments on an open d shell can be several times too narrow.", "The magnetic orders were compared without spin–orbit coupling, which is strong on Ta, and can change which is lowest.", "r²SCAN+rVV10 can choose the wrong magnetic order, or give one to a crystal that really has none."], "structure": {"cell": {"a": 9.266, "b": 10.496, "c": 6.953, "beta": 130.28}, "sites": [["Rb", "4g", 0, 0.2116, 0], ["Ta", "2c", 0, 0, 0.5], ["Br", "4h", 0, 0.2483, 0.5], ["Br", "4i", 0.2893, 0, 0.9797], ["F", "4i", 0.1558, 0, 0.4098]], "relaxed_in": "r²SCAN+rVV10", "starting_structure": "a calculated one, made by putting other elements into a structure from the Materials Project or the Crystallography Open Database and relaxing it with the learned potential PET-OMat"}, "values": {"filled_shells": {"Rb 4p": {"electrons_per_atom": 6.0, "centre_eV": -11.26, "lower_mark_eV": -11.3, "upper_mark_eV": -11.2}, "Ta 5d": {"electrons_per_atom": 2.9, "centre_eV": -4.25, "lower_mark_eV": -7.3, "upper_mark_eV": 0.0}, "Br 4p": {"electrons_per_atom": 5.5, "centre_eV": -3.49, "lower_mark_eV": -5.0, "upper_mark_eV": -2.6}, "F 2p": {"electrons_per_atom": 5.5, "centre_eV": -6.53, "lower_mark_eV": -7.9, "upper_mark_eV": -5.7}}, "shares_within_0.3_eV_of_the_valence_band_top_percent": {"Ta 5d": 71, "Br 4p": 25, "the rest": 4}, "shares_within_0.3_eV_of_the_conduction_band_bottom_percent": {"Ta 5d": 78, "Br 4p": 9, "F 2p": 9, "the rest": 4}, "shares_of_the_highest_filled_state_percent": {"Ta 5d": 70, "Br 4p": 27, "the rest": 3}, "shares_of_the_lowest_empty_state_percent": {"Ta 5d": 77, "F 2p": 12, "Br 4p": 6, "the rest": 5}}, "ground_state": {"method": "r²SCAN+rVV10", "program": "our DFT code", "energy_above_hull_meV_per_atom": 16, "magnetic_order": "antiferromagnetic"}, "notes_on_the_results": {"notes": ["The highest energy at which Rb 4p holds most of the states is −11.16 eV, and the next band begins 3.10 eV above that."]}, "run_times": {"this_property": ["Our DFT code, r²SCAN+rVV10 single point with density of states (18 atoms, 48 k-points, 384-point k-mesh for the density of states, spin-polarised): 62 s on 16 vCPUs (AMD EPYC)."]}}